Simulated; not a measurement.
{"film": "NiSi2", "face": "NiSi₂(111)", "precursor": "Ni(acac)2", "co_reactants": ["SiH2I2"], "abbreviations": {"Hacac": "acetylacetone (enol), C5H8O2", "acac": "acetylacetonate, C5H7O2"}, "about": "A calculated cycle of thermal atomic layer deposition (ALD), in growth on one face of the film itself, so it says nothing of nucleation on another material. Its values are calculated, and use a measurement only where they say so. The precursor and the process may never have been tried, and volatility wasn't calculated. * marks an adsorbed species, (g) a gas and (s) a solid. Formulas show which atoms are joined, and no multiple bonds.", "caveat": "In rev-vdW-DF2's tests of this slab with Cl, CO and an adatom, a finer k-mesh than the energies' moved an energy of adsorption by up to 0.02 eV (2.5%), a wider cell (where the site was the same) by 0.009 eV (1.1%), and more held layers by 0.01 eV (1.2%), where the percentages are of those energies' mean size.", "series": ["Thermal ALD on NiSi₂(111) with SiH2I2, in which the metal's precursor changes", "Thermal ALD on NiSi₂(111) from Ni(acac)2, in which the co-reactant changes", "Thermal ALD from Ni(acac)2 and SiH2I2, in which the film or its face changes"], "conditions": "Ni(acac)2 at 10 Pa for 2 s, then SiH2I2 at 100 Pa for 10 s, each followed by 5 s in vacuum.", "method": {"slab": "The slab was cut from the crystal at rev-vdW-DF2's lattice (a = 5.437 Å), and is 10.9 Å thick, with its lowest 50% of atoms held and Si outermost. In rev-vdW-DF2 it had the lowest surface energy of 18 endings of 9 low-index faces that aren't polar, each in its smallest cell, at chemical potentials midway between those of the film's equilibria with its two neighbouring solids.", "dft": "Plane-wave PAW DFT in our DFT code. Each adsorbed fragment and each step was calculated alone on a slab about 11 to 14 Å wide. Learned potentials proposed poses and paths, and rev-vdW-DF2 gave the structures and the adsorbates' harmonic vibrations. r²SCAN+rVV10, optB88-vdW and RPBE are single points on those. optB88-vdW is close kin to rev-vdW-DF2, so their agreement shows little. RPBE has no dispersion, and can leave a molecule unbound on those structures, which acts as a false barrier to its landing, so its kinetics means little for bulky precursors.", "network": "The steps were listed by rule: the loss of each ligand, the scissions of small fragments, chosen transfers of H and of ligands, and the ways to volatile products. A step outside that list may be faster. A metal complex or silane that any of our cycles doses is taken only in the pose in which it lands, even where a step makes it on the face. Some have a form that is lower by 0.2 to about 2 eV, so such a step can be far too slow. A larger ligand breaks down only by the one or two routes that a rough search with the learned potential PET-MAD found easiest, and takes H in one order. That choice matters: for one Ru precursor, adding other cycles' carbon fragments cut the growth 7 to 600 times, and the precursor's own deposition thousands of times.", "rates": "Harmonic transition-state theory, on the adsorbates' own modes less a saddle's lowest, with those under 50 cm⁻¹ raised to that, and ideal gases with their full entropy. There's no tunnelling, and equivalent paths count once. Diffusion and a molecule's landing in its adsorbed state are assumed to have no barrier. An atom joins or leaves a solid, with no barrier, as a bare adatom. On a flat face a lone one usually lies well above the solid, so the last ligand may leave more easily at a real step or island. A metal atom can also do so with one of the face's O, as at a kink, and in a further run with one halogen. Either can give etching, which may or may not be real. Where DFT's layers of a compound film's own elements, or of Al or Zn, gather into islands, atoms also pass straight between those and the solids, which can speed etching as well as growth, though a step's values are a lone adatom's. Other atoms first have to leave theirs.", "simulation": "Our own mean-field rate equations, with 15 sites a nm² and nothing fitted to measurements, ran from the clean face for up to 100 cycles. Residues can go on building up for thousands, so even a growth that isn't marked as still changing may later fall, or stop. By-products never return, one with a metal, Si or B but no C or H leaves no faster than its vapour pressure in that functional allows (where it isn't also a reactant, and the calculated solids and 100 Pa of O2 can make it up; RPBE's is often many powers of ten above the others', and can give false etching), and the face keeps its structure. In a cycle, residues stay on top and block the face, and a solid that their chemical potentials favour is only noted. The precursor was also run by itself, on the steps that all its cycles on this face share, and once more with its metal's carbides, nitrides, oxides and phosphides free to grow and one atomic layer of the film within reach. Any carbon of its own can also become graphite, with no barrier, in a third such run, and in no other. In those three its own O, and its N except on a nitride, are crowded as its other fragments are. No other solid has a surface of its own, so the model can miss the growth of an oxide that ends a real window. The cycles ended sooner only where they repeated exactly, or were very slow to integrate. Any others are marked as still changing if their deposit varied by over 5% plus 0.005 atoms a nm² in the last 30, unless they swing. A swing's mean can depend on the time steps. The metal and each calculated compound of the film's two elements can grow, with no barrier to nucleation or to mixing, though a bare metal atom reaches a compound only through its pure solid, and one atomic layer of the earlier film can react in each cycle, or in the whole of a reactant's run by itself. Many windows rest on that depth. Si or B that nothing takes up stays adsorbed, so its dose limits itself by assumption. Bare foreign adatoms that are under 1e-20 a site name no solid, unless the face also holds islands of them, or bare carbon chains.", "crowding": "A fragment's binding weakens as in DFT's layers of it, or of one with the same two or more atoms other than H, and steeply beyond the densest, which a small cell can make too sharp for a large ligand. Any other, and NH3, is raised by the layer's spreading pressure times its van der Waals footprint, and if it's volatile by at most its binding. Any attraction in DFT's layers is left out, unless single atoms gather into islands. A gas with a calculated vapour pressure counts as volatile above 1e-4 Pa, a sharp switch that can itself start or stop the growth. Only this cycle's own layers lend their curves, so another cycle on this face may crowd the same fragment differently. A molecule that may lie on top of the layer takes almost no room, so one that evaporates slowly can pile up past a layer. A metal complex's saddle is raised as its reactants are, and any other by the mean of its two sides. There are no hydrogen bonds between unlike species, so NH3 and H2O are hindered too much. In 5678 of our rev-vdW-DF2 calculations of a fragment or a saddle in a layer of another, made after this rule was chosen, the mean rise was 0.52 eV, and 0.80 eV by this rule, whose mean error was 0.50 eV (77% of the rises' mean size). 40% of those layers were of O, CO, Cl or F, and 75% on pure metals. A full layer can jam, since a step's products need their whole size in it, which can give a false lack of growth. Growth can be very sensitive to those sizes: making one residue 7% smaller cut one cycle's a hundredfold, and giving fragments that differ only in H their own sizes, in place of one, moved some onsets by over 200 K, in several functionals alike. The model also assumes that H crowds only H, that bare metal atoms crowd only each other, that a co-reactant's own O, N, halogen, Si, B, Al or Zn species crowd only each other (but for O beside a halide or oxide precursor), and that all the rest crowd each other. In DFT's layers those groups do crowd each other. The assumption stands in for a real layer's defects and for reactions on top of it, so the groups' amounts can add up to more than a real face holds. One further run has a single group. Where a layer was calculated in two cells, and its lone fragment binds more strongly in the wider one than in the narrower, that gain is left out, as is any smaller repulsion."}, "checks_against_measurements": ["This model missed our pass mark against published processes (70% of each outcome right, and temperatures within 50 K, better than guessing their median and 75% in order). So did an earlier version, whose cases guided its changes. It ran at its own doses, on flat faces, and is fitted to no case, but wasn't built blind to any. Growth counted, self-limited or not, at any temperature that the paper tried, unless one foreign solid stayed favoured. The figures are rev-vdW-DF2's. Its new cases are too few for a pass. Of 6 processes that grew the metal, it grew it in 3, but all of those are just old cases with one more dose. In 6 that grew an oxide or a nitride, it grew no metal, but nothing else either. For 7 precursors, its temperatures of decomposition were a mean 219 K from the published ones (42% of the absolute temperature; +162 K with its sign), or 120 K (23%; +40 K) if their carbon can become graphite, against 85 K for guessing their median. Many of the published ones are only upper bounds, and one is disputed. On the old cases, which are no test of the changes, it grew the metal in 19 of the 24 that did (RPBE in 4, and rev-vdW-DF2 in 2 if every adsorbate crowds every other), and wrongly in 3 of the 11 that didn't. It was off by 78 K (16%; +58 K) in 18 lowest reported temperatures of growth, against 47 K for guessing, and by 267 K (50%; +255 K) in 8 of decomposition, or 126 K (24%; +37 K) with graphite, against 86 K. Temperatures outside 50 to 650 °C count as those ends, and without graphite 9 of the 15 precursors didn't decompose below 650 °C. Most of the processes that grew the metal burn the ligands of Ru, Rh or Ir, and none confirms the model's growth from a chloride, or of a silicide or an aluminide.", "Against the tabulated enthalpies of 26 whole reactions of 12 precursors (halides, carbonyls and RuO₄), for each molecule of precursor, the mean absolute error was 1.57 eV (47% of the mean size) in rev-vdW-DF2, 1.59 (47%) in r²SCAN+rVV10, 1.94 (57%) in optB88-vdW and 1.76 (52%) in RPBE. Every one was too far uphill in every method, so the methods' spread doesn't show this error. VASP repeated three of them in all but RPBE, and was a further 0.05 to 0.36 eV uphill (2% to 13% of the error). In rev-vdW-DF2, 93 differences between them of over 0.3 eV (5.1 on average) were 15% off, and 95% had the right sign. So rev-vdW-DF2 missed our pass mark (0.5 eV and 15%). For 3 that burn two precursors' ligands, the mean absolute error was 5.53 eV (8.9% of the mean size) in rev-vdW-DF2, 4.46 (7.1%) in r²SCAN+rVV10, 5.67 (9.1%) in optB88-vdW and 4.88 (7.8%) in RPBE. So rev-vdW-DF2 missed our pass mark (the same).", "Against 15 barriers of small molecules on Ru, Rh, Ir and NiAl, derived from measurements (three are those of functionals that match molecular beams, one of them RPBE), the mean absolute error was 0.41 eV (46% of the mean size) in rev-vdW-DF2, 0.50 (55%) in r²SCAN+rVV10, 0.35 (39%) in optB88-vdW and 0.16 (18%) in RPBE. On average rev-vdW-DF2 put the 7 from the gas 0.56 eV (77%) too low, the 5 splittings on the surface 0.29 eV (31%) too low and the 3 recombinations 0.28 eV (22%) too high. In rev-vdW-DF2, 29 differences between them of over 0.2 eV (0.87 on average) were 58% off, and 86% had the right sign. So rev-vdW-DF2 missed our pass mark (0.2 eV and 25%, with differences under 50% off and 85% right in sign). RPBE met it. Trends between faces are barely tested. No measured case had a halogen, a precursor or a large ligand, or was on Mo or a silicide.", "Against 9 binding energies of H, O and small molecules on Ru, Rh and Ir, derived from measurements, the mean absolute error was 0.33 eV (29% of the mean size) in rev-vdW-DF2, 0.49 (43%) in r²SCAN+rVV10, 0.33 (29%) in optB88-vdW and 0.29 (25%) in RPBE. In rev-vdW-DF2, all of them were too strong. RPBE's error is mostly that of NH₃ and two alkanes, which it binds too weakly or not at all. In rev-vdW-DF2, 7 differences between them of over 0.2 eV (0.61 on average) were 25% off, and 100% had the right sign. So rev-vdW-DF2 missed our pass mark (0.2 eV and 25%, with differences under 50% off and 85% right in sign). Trends between faces are barely tested. No measured case had a halogen, a precursor or a large ligand, or was on Mo or a compound."], "this_network": {"fragments": 81, "steps": {"with a saddle": 106, "with no saddle on their lowest proposed path": 7, "with an estimated top": 4, "dropped, since a fragment of theirs falls apart by itself": 2}, "layers": 16}, "how_steps_are_given": "Each functional's list is the reaction energy and the barrier (electronic, in eV), and log10 of the rate constant per second at 200, 300 and 400 °C. All are for the bare face, and count from reactants that lie apart, so crowding changes them. A rate is the constant times each reactant's coverage, and a landing's is for one site at its dose's pressure. The bonds and the prefactor are rev-vdW-DF2's, and the prefactor goes with the electronic barrier at 300 °C. The lists of fastest steps rank only scissions, chosen transfers and desorption, and not additions or most other reverse steps, which may be faster.", "cycle": {"simulation": "rev-vdW-DF2's at 400 °C", "outcome": "no growth of NiSi2, with solid SiO2 favoured", "route": "A closed route for one unit of film, which doesn't run at any useful rate. It's pieced together from the commonest steps in any of that simulation's cycles, with a preference for taking up a co-reactant and for ordinary by-products.", "net": {"reaction": "Ni(acac)2(g) + 4 SiH2I2(g) → NiSi2(s) + 2 CH3C(O)CHCCH2(g) + 2 SiI2(g) + H2(g) + 2 H2O(g) + 4 HI(g)", "electronic energy, and free energy at 200, 300 and 400 °C with each gas at 1 bar, in eV": {"rev-vdW-DF2": [7.13, 2.37, 1.46, 0.55], "r²SCAN+rVV10": [8.37, 3.61, 2.7, 1.79], "optB88-vdW": [7.61, 2.85, 1.95, 1.04], "RPBE": [6.55, 1.8, 0.89, -0.02]}, "agreement": "The functionals agree on the sign at 300 °C, where they differ by up to 1.81 eV, or 103% of its mean size.", "by_other_methods": {"about": "Enthalpy at 298 K, partly from measurement. The gases and the solid's free atoms are in each method, in Gaussians, with rev-vdW-DF2's vibrations. The atoms condense by their elements' measured enthalpies of sublimation (CRC Handbook, 2000), and a compound forms from its elements in rev-vdW-DF2. It has no spin–orbit coupling, whose lowering of a heavy atom would put deposition further downhill. No rate or simulation uses it. Against the tabulated enthalpies of 12 reductions of gaseous halides and oxides by H₂, the mean absolute error was 0.46 eV (20% of the mean size) in ωB97M-V, 0.55 (23%) in ωB97M(2) and 0.35 (15%) in CCSD(T). So ωB97M-V missed our pass mark (0.5 eV and 15%). On the 26 reactions by which the slabs' methods were checked, the mean absolute error was 0.72 eV (21% of the mean size) in ωB97M-V, 0.85 (25%) in ωB97M(2) and 0.32 (9.4%) in CCSD(T). On the 3 that burn ligands, the mean absolute error was 1.68 eV (2.7% of the mean size) in ωB97M-V, 1.68 (2.7%) in ωB97M(2) and 0.32 (2.1%) in CCSD(T) (on the 1 that gave a value). No scored case had Rh or Ir. The double hybrid ωB97M(2) can break down on Ni and Co complexes: it gives 4.0 eV for Ni(CO)4 → Ni + 4 CO, over twice CCSD(T)'s 1.9. No scored case had Co.", "enthalpy_at_25_°C_eV": {"CCSD(T)": 7.07, "ωB97M-V": 6.95, "ωB97M(2)": 7.79}}}, "doses": [{"dose": "Ni(acac)2", "sum": "Ni(acac)2(g) + 2 Si* → NiSi2(s) + 2 CH3C(O)CHCCH2(g) + H2(g) + 2 O*", "steps": [{"step": "Ni(acac)2(g) → Ni(acac)2*", "rev-vdW-DF2": [-1.79, 0.0, 3.7, 3.7, 3.6], "r²SCAN+rVV10": [-2.41, 0.0, 3.7, 3.7, 3.6], "optB88-vdW": [-1.97, 0.0, 3.7, 3.7, 3.6], "RPBE": [0.11, 0.11, -3.3, -2.9, -2.7]}, {"step": "Ni(acac)2* → Ni(acac)* + acac*", "note": "Its lowest proposed path only rose, with no saddle, so the barrier is a lower bound for that path.", "rev-vdW-DF2": [-1.74, 0.15, 9.5, 9.7, 9.9], "r²SCAN+rVV10": [-1.32, 0.25, 8.4, 8.8, 9.1], "optB88-vdW": [-1.65, 0.14, 9.6, 9.8, 9.9], "RPBE": [-1.58, 0.58, 4.9, 5.9, 6.6], "log10_prefactor": 11.0}, {"step": "Ni(acac)* → Ni* + acac*", "rev-vdW-DF2": [0.15, 0.26, 10.5, 11.0, 11.3], "r²SCAN+rVV10": [0.12, 0.28, 10.3, 10.8, 11.2], "optB88-vdW": [0.16, 0.24, 10.7, 11.1, 11.5], "RPBE": [-0.02, 0.14, 11.7, 12.0, 12.2], "bonds_at_the_saddle": "Ni–C 2.97 Å", "log10_prefactor": 13.3}, {"step": "acac* → CH3C(O)CHC(CH2)O* + H*", "times": "2", "rev-vdW-DF2": [0.02, 0.56, 7.3, 8.1, 8.7], "r²SCAN+rVV10": [-0.05, 0.58, 7.1, 8.0, 8.5], "optB88-vdW": [-0.05, 0.56, 7.4, 8.2, 8.7], "RPBE": [0.1, 0.72, 5.6, 6.7, 7.5], "bonds_at_the_saddle": "C–H 1.57 Å", "log10_prefactor": 13.1}, {"step": "CH3C(O)CHC(CH2)O* → CH3C(O)CHCCH2* + O*", "times": "2", "rev-vdW-DF2": [0.05, 0.63, 6.1, 7.2, 8.0], "r²SCAN+rVV10": [0.01, 0.73, 5.1, 6.4, 7.3], "optB88-vdW": [0.07, 0.57, 6.7, 7.7, 8.4], "RPBE": [0.12, 0.61, 6.4, 7.4, 8.2], "bonds_at_the_saddle": "C–O 2.19 Å", "log10_prefactor": 12.8}, {"step": "CH3C(O)CHCCH2* → CH3C(O)CHCCH2(g)", "times": "2", "rev-vdW-DF2": [2.82, 2.82, -9.1, -4.0, -0.4], "r²SCAN+rVV10": [3.18, 3.18, -13.0, -7.2, -3.2], "optB88-vdW": [2.82, 2.82, -9.1, -4.0, -0.5], "RPBE": [1.54, 1.54, 4.6, 7.3, 9.2], "log10_prefactor": 20.8}, {"step": "2 H* → H2*", "rev-vdW-DF2": [0.52, 1.32, 0.0, 2.3, 3.9], "r²SCAN+rVV10": [0.79, 1.58, -2.8, 0.0, 1.9], "optB88-vdW": [0.54, 1.36, -0.5, 1.9, 3.5], "RPBE": [0.45, 1.36, -0.5, 1.9, 3.5], "bonds_at_the_saddle": "H–H 1.08 Å", "log10_prefactor": 13.9}, {"step": "H2* → H2(g)", "rev-vdW-DF2": [0.05, 0.05, 11.3, 11.2, 11.1], "r²SCAN+rVV10": [0.04, 0.04, 11.4, 11.3, 11.2], "optB88-vdW": [0.06, 0.06, 11.1, 11.1, 11.0], "RPBE": [-0.02, 0.0, 12.0, 11.8, 11.6], "log10_prefactor": 11.6}, {"step": "Ni* → Ni(s)", "reaction_energy_eV": {"rev-vdW-DF2": 0.28, "r²SCAN+rVV10": 0.28, "optB88-vdW": 0.23, "RPBE": 0.4}}, {"step": "Ni(s) + Si* → NiSi(s)", "reaction_energy_eV": {"rev-vdW-DF2": -1.08, "r²SCAN+rVV10": -1.17, "optB88-vdW": -0.95, "RPBE": -0.95}}, {"step": "NiSi(s) + Si* → NiSi2(s)", "reaction_energy_eV": {"rev-vdW-DF2": -0.1, "r²SCAN+rVV10": -0.3, "optB88-vdW": 0.01, "RPBE": -0.04}}]}, {"dose": "SiH2I2", "sum": "4 SiH2I2(g) + 2 O* → 2 SiI2(g) + 2 H2O(g) + 4 HI(g) + 2 Si*", "steps": [{"step": "SiH2I2(g) → SiH2I2*", "times": "4", "rev-vdW-DF2": [-0.54, 0.0, 4.7, 4.6, 4.6], "r²SCAN+rVV10": [-0.54, 0.0, 4.7, 4.6, 4.6], "optB88-vdW": [-0.65, 0.0, 4.7, 4.6, 4.6], "RPBE": [0.25, 0.25, -2.5, -1.7, -1.2]}, {"step": "SiH2I2* → SiH2I* + I*", "times": "4", "rev-vdW-DF2": [-1.08, 0.24, 10.2, 10.7, 10.9], "r²SCAN+rVV10": [-1.23, 0.31, 9.5, 10.0, 10.4], "optB88-vdW": [-1.07, 0.26, 10.0, 10.4, 10.8], "RPBE": [-0.99, 0.41, 8.4, 9.1, 9.6], "bonds_at_the_saddle": "I–Si 2.54 Å", "log10_prefactor": 12.8}, {"step": "SiH2I* → SiH2* + I*", "times": "4", "note": "Its lowest proposed path had no saddle. Any further barrier is the height of a pose on that path over the lowest one.", "rev-vdW-DF2": [-0.14, 0.41, 8.0, 8.7, 9.2], "r²SCAN+rVV10": [-0.19, 0.52, 6.8, 7.7, 8.4], "optB88-vdW": [-0.07, 0.48, 7.3, 8.1, 8.7], "RPBE": [-0.06, 0.58, 6.1, 7.2, 7.9], "log10_prefactor": 12.3}, {"step": "SiH2* → SiH* + H*", "times": "4", "rev-vdW-DF2": [-0.1, 0.39, 9.5, 10.1, 10.5], "r²SCAN+rVV10": [-0.14, 0.42, 9.1, 9.8, 10.3], "optB88-vdW": [-0.12, 0.42, 9.2, 9.9, 10.3], "RPBE": [-0.13, 0.37, 9.7, 10.3, 10.7], "bonds_at_the_saddle": "Si–H 1.98 Å", "log10_prefactor": 13.5}, {"step": "SiH* + I* → SiHI*", "times": "4", "note": "Its lowest proposed path had no saddle. Any further barrier is the height of a pose on that path over the lowest one.", "rev-vdW-DF2": [0.34, 0.34, 9.1, 9.8, 10.4], "r²SCAN+rVV10": [0.36, 0.36, 8.9, 9.7, 10.2], "optB88-vdW": [0.37, 0.37, 8.8, 9.6, 10.2], "RPBE": [0.31, 0.31, 9.4, 10.1, 10.6], "log10_prefactor": 12.8}, {"step": "SiHI* → SiI* + H*", "times": "4", "rev-vdW-DF2": [-0.21, 0.3, 10.4, 10.9, 11.2], "r²SCAN+rVV10": [-0.22, 0.33, 10.2, 10.7, 11.0], "optB88-vdW": [-0.23, 0.33, 10.2, 10.7, 11.0], "RPBE": [-0.18, 0.23, 11.2, 11.5, 11.8], "bonds_at_the_saddle": "Si–H 1.90 Å", "log10_prefactor": 13.6}, {"step": "H* + O* → OH*", "times": "2", "rev-vdW-DF2": [-0.78, 0.72, 5.7, 6.9, 7.8], "r²SCAN+rVV10": [-0.86, 0.81, 4.8, 6.1, 7.1], "optB88-vdW": [-0.68, 0.81, 4.7, 6.1, 7.1], "RPBE": [-0.75, 0.88, 4.0, 5.5, 6.6], "bonds_at_the_saddle": "O–H 1.48 Å", "log10_prefactor": 13.3}, {"step": "SiI* + H* → HI* + Si*", "times": "6", "rev-vdW-DF2": [0.98, 0.98, 2.9, 4.6, 5.8], "r²SCAN+rVV10": [1.2, 1.22, 0.4, 2.5, 4.0], "optB88-vdW": [0.97, 0.97, 3.2, 4.8, 6.0], "RPBE": [0.85, 0.9, 3.7, 5.3, 6.4], "bonds_at_the_saddle": "Si–I 3.47 Å, I–H 1.94 Å", "log10_prefactor": 13.2}, {"step": "HI* + OH* → H2O* + I*", "times": "2", "note": "Its lowest proposed path had no saddle. Any further barrier is the height of a pose on that path over the lowest one.", "rev-vdW-DF2": [-0.23, 0.0, 12.8, 12.8, 12.8], "r²SCAN+rVV10": [-0.29, 0.0, 12.9, 12.8, 12.8], "optB88-vdW": [-0.17, 0.0, 12.7, 12.7, 12.7], "RPBE": [-0.18, 0.0, 12.4, 12.4, 12.5], "log10_prefactor": 12.8}, {"step": "H2O* → H2O(g)", "times": "2", "rev-vdW-DF2": [0.26, 0.26, 12.7, 13.0, 13.1], "r²SCAN+rVV10": [0.35, 0.35, 11.8, 12.2, 12.5], "optB88-vdW": [0.25, 0.25, 12.9, 13.1, 13.1], "RPBE": [-0.05, 0.0, 13.0, 13.1, 13.1], "log10_prefactor": 15.3}, {"step": "Si* + I* → SiI*", "times": "4", "rev-vdW-DF2": [0.41, 0.72, 5.0, 6.3, 7.2], "r²SCAN+rVV10": [0.44, 0.89, 3.2, 4.9, 6.0], "optB88-vdW": [0.46, 0.76, 4.6, 6.0, 7.0], "RPBE": [0.46, 0.84, 3.7, 5.2, 6.3], "bonds_at_the_saddle": "Si–I 2.69 Å", "log10_prefactor": 12.7}, {"step": "SiI* + I* → SiI2(g)", "times": "2", "note": "No minimum was found for SiI2*, whose pieces stand for it.", "rev-vdW-DF2": [2.41, 2.41, -7.6, -3.4, -0.4], "r²SCAN+rVV10": [2.72, 2.72, -10.9, -6.1, -2.7], "optB88-vdW": [2.41, 2.41, -7.7, -3.4, -0.4], "RPBE": [1.56, 1.56, 1.4, 4.1, 6.0], "log10_prefactor": 17.8}, {"step": "HI* → HI(g)", "times": "4", "rev-vdW-DF2": [0.28, 0.28, 12.0, 12.3, 12.6], "r²SCAN+rVV10": [0.27, 0.27, 12.1, 12.4, 12.7], "optB88-vdW": [0.32, 0.32, 11.5, 12.0, 12.3], "RPBE": [-0.07, 0.0, 13.0, 13.1, 13.1], "log10_prefactor": 14.8}]}]}, "competing_reactions": {"fastest_steps_of_each_reactant_and_ligand": {"Ni(acac)2*": [{"step": "Ni(acac)2* → Ni(acac)* + acac*", "values": "as above"}, {"step": "Ni(acac)2* → Ni(acac)2(g)", "rev-vdW-DF2": [1.79, 1.79, -0.3, 2.9, 5.2], "r²SCAN+rVV10": [2.41, 2.41, -6.9, -2.5, 0.6], "optB88-vdW": [1.97, 1.97, -2.2, 1.4, 3.9], "RPBE": [-0.11, 0.0, 13.0, 13.1, 13.1], "log10_prefactor": 18.7}, {"step": "Ni(acac)2* + H* → Ni(acac)* + Hacac*", "note": "Its top isn't a converged saddle, but is held where a learned potential's was.", "rev-vdW-DF2": [-1.5, 1.3, 2.9, 4.0], "r²SCAN+rVV10": [-0.99, 1.13, -1.0, 1.0, 2.4], "optB88-vdW": [-1.36, 0.95, 0.9, 2.5, 3.7], "RPBE": [-1.17, 1.44, -4.3, -1.7, 0.1], "log10_prefactor": 10.9}], "SiH2I2*": [{"step": "SiH2I2* → SiH2I2(g)", "rev-vdW-DF2": [0.54, 0.54, 11.7, 12.5, 13.0], "r²SCAN+rVV10": [0.54, 0.54, 11.6, 12.5, 13.0], "optB88-vdW": [0.65, 0.65, 10.5, 11.5, 12.2], "RPBE": [-0.25, 0.0, 13.0, 13.1, 13.1], "log10_prefactor": 17.2}, {"step": "SiH2I2* → SiH2I* + I*", "values": "as above"}, {"step": "SiH2I2* → SiHI2* + H*", "rev-vdW-DF2": [-0.88, 7.0, 8.0, 8.8], "r²SCAN+rVV10": [-1.07, 0.77, 5.9, 7.1, 8.0], "optB88-vdW": [-0.87, 0.71, 6.5, 7.7, 8.5], "RPBE": [-0.78, 0.76, 6.1, 7.3, 8.2], "bonds_at_the_saddle": "Si–H 1.99 Å", "log10_prefactor": 13.9}], "acac*": [{"step": "acac* → CH3C(O)CHC(CH2)O* + H*", "values": "as above"}]}, "the_precursor_alone": {"about": "One dose and purge of the precursor on the clean face at 400 °C, in rev-vdW-DF2's simulation.", "gases_given_off_less_taken_up_per_nm2": {"CH3C(O)CHCCH2(g)": 7.5, "Ni(acac)2(g)": -4.6, "H2(g)": 3.2, "CH3CCH(g)": 1.7, "C2H4(g)": 1.4, "C2H2(g)": 0.27, "H2O(g)": 0.0088}, "left_on_each_nm2": {"O*": 11, "Si*": 0.35}, "one_of_its_routes": "NiSi2(s) + Ni(acac)2(g) → 2 NiSi(s) + 2 CH3C(O)CHCCH2(g) + H2(g) + 2 O*", "steps": [{"step": "Ni(acac)2(g) → Ni(acac)2*", "values": "as above"}, {"step": "Ni(acac)2* → Ni(acac)* + acac*", "values": "as above"}, {"step": "Ni(acac)* → Ni* + acac*", "values": "as above"}, {"step": "acac* → CH3C(O)CHC(CH2)O* + H*", "times": "2", "values": "as above"}, {"step": "CH3C(O)CHC(CH2)O* → CH3C(O)CHCCH2* + O*", "times": "2", "values": "as above"}, {"step": "CH3C(O)CHCCH2* → CH3C(O)CHCCH2(g)", "times": "2", "values": "as above"}, {"step": "2 H* → H2*", "values": "as above"}, {"step": "H2* → H2(g)", "values": "as above"}, {"step": "Ni* → Ni(s)", "values": "as above"}, {"step": "NiSi2(s) → NiSi(s) + Si*", "times": "2", "reaction_energy_eV": {"rev-vdW-DF2": 0.1, "r²SCAN+rVV10": 0.3, "optB88-vdW": -0.01, "RPBE": 0.04}}, {"step": "1/2 Ni(s) + Si* → 1/2 NiSi2(s)", "times": "2", "reaction_energy_eV": {"rev-vdW-DF2": -0.59, "r²SCAN+rVV10": -0.73, "optB88-vdW": -0.47, "RPBE": -0.49}}]}, "by_thermodynamics": {"about": "Each reactant's most favourable overall reaction by itself or with the film, whatever its rate, among the calculated solids and this network's gases, by rev-vdW-DF2's free energy at 300 °C.", "Ni(acac)2": {"reaction": "13 NiSi2(s) + Ni(acac)2(g) → 14 NiSi(s) + 2 SiO2(s) + 10 SiC(s) + 7 H2(g)", "electronic energy, and free energy at 200, 300 and 400 °C with each gas at 1 bar, in eV": {"rev-vdW-DF2": [-15.15, -18.74, -19.17, -19.61], "r²SCAN+rVV10": [-15.16, -18.76, -19.19, -19.63], "optB88-vdW": [-16.66, -20.26, -20.69, -21.13], "RPBE": [-10.45, -14.05, -14.48, -14.92]}, "agreement": "The functionals agree on the sign at 300 °C, where they differ by up to 6.21 eV, or 34% of its mean size."}, "SiH2I2": {"reaction": "SiH2I2(g) → 1/2 Si(s) + 1/2 SiI4(g) + H2(g)", "electronic energy, and free energy at 200, 300 and 400 °C with each gas at 1 bar, in eV": {"rev-vdW-DF2": [-0.11, -0.29, -0.32, -0.35], "r²SCAN+rVV10": [-0.06, -0.24, -0.27, -0.3], "optB88-vdW": [-0.1, -0.27, -0.3, -0.34], "RPBE": [0.06, -0.11, -0.14, -0.17]}, "agreement": "The functionals agree on the sign at 300 °C, where they differ by up to 0.18 eV, or 70% of its mean size."}}, "decomposition_in_the_gas": {"method": "Single points in Gaussian bases in our DFT code, on PBE0-D3(BJ) structures, for the single steps that a search with the learned potential OrbMol-v2 found likeliest. Saddles have transition-state theory's rates, and bonds that break without one a ceiling, from rejoining at every collision. The rates are for 10 Pa of the vapour in 100 Pa of N2, and are forward ones alone, so less is lost where the products rejoin. Surfaces, chains and routes of several steps aren't counted, and can be far faster. Against 5 measured rates of silanes' and aluminium alkyls' eliminations at high pressure, the rates were off by a mean factor of 18.1 in ωB97M-V, 19.8 in PBE0-D3(BJ) and 86.0 in r²SCAN-D4. As free-energy barriers, in ωB97M-V, 8 differences between them of over 0.2 eV (0.68 on average) were 29% off, and 100% had the right sign. So ωB97M-V missed our pass mark (tenfold, with differences under 50% off and 85% right in sign). No transition metal's rate was checked, nor the slowing at low pressure. These rates aren't in the simulation.", "Ni(acac)2": {"fastest_at_400_°C": "Ni(acac)2 → Ni(acac)(CH3) + CH3C(O)CHCO", "doubts": ["Some of these results are doubtful; see the notes after them."], "log10 of a ceiling on the calculated channels' forward rate per second at 200, 300 and 400 °C": {"ωB97M-V": [-10.2, -6.0, -3.0], "PBE0-D3(BJ)": [-9.4, -5.3, -2.4], "r²SCAN-D4": [-10.0, -4.3, -0.3], "ωB97M(2)": [-12.4, -6.2, -1.9], "CCSD(T)": [-10.5, -4.7, -0.6]}, "notes_on_the_results": {"doubts": ["The fastest channel, Ni(acac)2 → Ni(acac)(CH3) + CH3C(O)CHCO, needs a change of spin, so its real rate may be lower by many powers of ten.", "ωB97M-V's barrier of Ni(acac)2 → Ni(acac)(CH3) + CH3C(O)CHCO is 31 kJ/mol above CCSD(T)'s 192 (both electronic), so the main value is unsure."]}}, "SiH2I2": {"fastest_at_400_°C": "SiH2I2 → SiHI + HI", "log10 of the calculated channels' forward rate per second at 200, 300 and 400 °C": {"ωB97M-V": [-13.2, -8.7, -5.7], "PBE0-D3(BJ)": [-14.2, -9.5, -6.2], "r²SCAN-D4": [-14.1, -9.3, -6.1], "ωB97M(2)": [-13.8, -9.3, -6.1], "CCSD(T)": [-13.5, -9.0, -5.8]}}}}, "simulated_growth": {"about": "Simulated every 25 °C. Growth is the metal's atoms a nm² in the last cycle, and counts from 0.15. It's unlimited, as in chemical vapour deposition, if it's over 30 or if a dose of the precursor by itself still deposits over a quarter as much after 200 to 1,900 s of it, on the shared steps, which lack any traps or routes that this cycle's add. That deposit may then still be changing, by tenfold or more. What one reactant deposits otherwise is named at about that share, and etching is a net loss of the metal. Such rates assume an endless supply of gas. Self-limited growth needn't be saturated, since the cycle may clear the residues that stop a reactant by itself. A window is where growth is self-limited, the metal's share of the deposit is within 9 at.% of the film's, the precursor doesn't go on depositing with its residues, and no foreign solid is named. One is named only if it's favoured at the end of every dose (in unlimited growth, of the precursor's), among the elements and the incomplete set of compounds, nearly all binary, that were calculated. The face also has to hold over one atom a nm² of each of its foreign elements, even if only in whole ligands, so a solid may be favoured within a window too. Of several, the one that gains most for each of its atoms is named, though another may be more stable. All four functionals put every checked deposition from a halide, a carbonyl or RuO4 too far uphill, by about half of its enthalpy's mean size, so a lack of growth, or etching, may be false even where they agree.", "doubt": "The precursor's carbon has no sink in the model's main runs, so any that stays shuts the face, and limits the growth by assumption. A lack of deposition by the precursor alone, or a window's upper end, is therefore no sign that it's stable. In the other limit, if its carbon can also become graphite with no barrier, which may be too easy, the precursor alone still stops up to 650 °C in rev-vdW-DF2. Other residues, or fragments that don't reach bare C, can still shut the face, so that is no sign of stability either. Near or below the simulated amounts of O*, DFT's layers rebuild the face or react, so their saturation is unsure, and a real face may go on reacting.", "rev-vdW-DF2": {"outcomes": {"50 to 650 °C": "no growth of NiSi2, with solid SiO2 favoured"}, "°C": [100, 150, 200, 250, 300, 350, 400], "Ni in a cycle": [0.0055, 0.018, 0, 0, 0, 0, 0], "Si in a cycle": [0, 0.0093, 0, 0, 0, 0, 0], "Ni from the precursor alone, with no sink for its carbon": [0, 0.022, 0, 0, 0, 0, 0], "Ni from the precursor alone, if its residues can form solids, and its carbon graphite, with no barrier": [0, 0.022, 0, 0, 0, 0, 0], "C left in broken ligands by its first dose": [20, 21, 19, 5.0, 0.69, 0.46, 0.047], "at_400_°C_where_the_cycles_give_no_growth": {"left_on_each_nm2": {"Si*": 16, "O*": 11}, "most_limiting_step": "OH* + H* → H2O*, in the dose and purge of SiH2I2. Its barrier on the bare face is 1.65 eV. Made ten times faster both ways, it raises the growth a few cycles later from 0.00011 to 0.00039, the most of 17 tried that pile up no residue. Over the last 20 of 200 more cycles the mean growth is 0.00086 with that haste, and 0.00011 without."}}, "r²SCAN+rVV10": {"outcomes": {"50 to 650 °C": "no growth of NiSi2, with solid SiO2 favoured"}, "°C": [100, 150, 200, 250, 300, 350, 400], "Ni in a cycle": [0, 0.012, 0, 0, 0, 0, 0], "Si in a cycle": [0, 0, 0, 0.0077, 0, 0, 0], "Ni from the precursor alone, with no sink for its carbon": [0, 0.011, 0, 0, 0, 0, 0], "Ni from the precursor alone, if its residues can form solids, and its carbon graphite, with no barrier": [0, 0.011, 0, 0, 0, 0, 0], "C left in broken ligands by its first dose": [20, 18, 17, 17, 8.4, 0.58, 0.55], "at_400_°C_where_the_cycles_give_no_growth": {"left_on_each_nm2": {"Si*": 16, "O*": 11}, "most_limiting_step": "SiH2I2* → SiH2I* + I*, in the dose and purge of SiH2I2. Its barrier on the bare face is 0.31 eV. Made ten times faster both ways, it raises the growth a few cycles later from 3.4e-06 to 5.7e-06, the most of 3 tried that pile up no residue. Over the last 20 of 200 more cycles the mean growth is 1.4e-06 with that haste, and 9e-07 without."}}, "optB88-vdW": {"outcomes": {"50 to 650 °C": "no growth of NiSi2, with solid SiO2 favoured"}, "°C": [100, 150, 200, 250, 300, 350, 400], "Ni in a cycle": [0.015, 0, 0, 0, 0, 0, 0], "Si in a cycle": [0, 0.031, 0, 0, 0, 0, 0], "Ni from the precursor alone, with no sink for its carbon": [0.014, 0, 0, 0, 0, 0, 0], "Ni from the precursor alone, if its residues can form solids, and its carbon graphite, with no barrier": [0.014, 0, 0, 0, 0, 0, 0], "still_changing_in_the_last_cycle": "125 °C", "C left in broken ligands by its first dose": [20, 23, 17, 4.5, 0.56, 0.12, 0.0056], "at_400_°C_where_the_cycles_give_no_growth": {"left_on_each_nm2": {"Si*": 16, "O*": 11}, "most_limiting_step": "None was found within a few cycles, but making SiH2I2* → SiH2I* + I* ten times faster both ways helps later. Over the last 20 of 200 more cycles the mean growth is 1.8e-06 with that haste, and 9.3e-07 without. No other step was followed so long."}}, "RPBE": {"outcomes": {"50 to 650 °C": "no growth of NiSi2"}, "°C": [100, 150, 200, 250, 300, 350, 400], "Ni in a cycle": [0, 0, 0, 0, 0, 0, 0], "Si in a cycle": [0, 0, 0, 0, 0, 0, 0], "Ni from the precursor alone, with no sink for its carbon": [0, 0, 0, 0, 0, 0, 0], "Ni from the precursor alone, if its residues can form solids, and its carbon graphite, with no barrier": [0, 0, 0, 0, 0, 0, 0], "C left in broken ligands by its first dose": [0, 0, 0, 0, 0, 0, 0], "at_400_°C_where_the_cycles_give_no_growth": {"left_on_each_nm2": {"Si*": 1.5}, "most_limiting_step": "SiH2I2* → SiH2I* + I*, in the dose and purge of SiH2I2. Its barrier on the bare face is 0.41 eV. Made ten times faster both ways, it raises the growth a few cycles later from 1e-07 to 4.3e-07, the most of 20 tried that pile up no residue. Over the last 20 of 200 more cycles the mean growth is 5e-07 with that haste, and 1.1e-07 without."}}, "rev-vdW-DF2, if every adsorbate crowds every other": {"50 to 650 °C": "no growth of NiSi2, with solid SiO2 favoured"}, "rev-vdW-DF2, if a metal atom can join or leave the film with one halogen, as at a kink": {"50 to 650 °C": "no growth of NiSi2, with solid SiO2 favoured"}}, "one_simulated_cycle": {"about": "Cycle 75 of rev-vdW-DF2's simulation at 400 °C, on each nm². Only the largest amounts are given.", "doses": [{"dose": "Ni(acac)2", "gases_given_off_less_taken_up": {}, "left_after_its_purge": {"Si*": 16, "O*": 11}, "change_in_solids": {}}, {"dose": "SiH2I2", "gases_given_off_less_taken_up": {}, "left_after_its_purge": {"Si*": 16, "O*": 11}, "change_in_solids": {}}]}, "simulated_window_up_to_400_°C": {"rev-vdW-DF2": "none", "r²SCAN+rVV10": "none", "optB88-vdW": "none", "RPBE": "none", "agreement": "No functional has one.", "rev-vdW-DF2, if every adsorbate crowds every other": "none", "rev-vdW-DF2, if a metal atom can join or leave the film with one halogen, as at a kink": "none"}}